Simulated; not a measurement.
{"formula": "C24H20N2O12", "space_group": "P-1", "property": "effective masses", "method": {"name": "r²SCAN+rVV10 without spin–orbit coupling or phonons, as the bare bands' conductivity masses, averaged over each edge's carriers at 300 K", "program": "The DFT code and BoltzTraP2 26.3.1"}, "notes": ["A carrier's mass is the harmonic mean over directions.", "The distance to the next band is the least at one k-point, among the states within 0.1 eV of the edge.", "A density-of-states mass gives the effective density of states at 300 K, and can lie under the conductivity mass where a band isn't parabolic.", "Values are capped at 50 mₑ. A heavier mass is only rough, and the interpolation's noise can make it far too light.", "Coordinates of k are in the reciprocal axes of the conventional cell.", "The remaining notes are on the crystal's structure and ground state.", "In a crystal of molecules, the gap in r²SCAN+rVV10 was typically 35 to 45% narrower than by G₀W₀ in our tests."], "caution": "Some of these results are doubtful; see the notes after them.", "structure": {"cell": {"a": 6.342, "b": 9.462, "c": 9.739, "alpha": 66.36, "beta": 89.66, "gamma": 83.45}, "sites": [["C", "2i", 0.0101, 0.1438, 0.005], ["C", "2i", 0.0121, 0.3006, 0.0035], ["C", "2i", 0.1225, 0.9578, 0.8986], ["C", "2i", 0.1306, 0.101, 0.9048], ["C", "2i", 0.2152, 0.6691, 0.4873], ["C", "2i", 0.2378, 0.5306, 0.4678], ["C", "2i", 0.2568, 0.9204, 0.7866], ["C", "2i", 0.2803, 0.8004, 0.3753], ["C", "2i", 0.3195, 0.5245, 0.3368], ["C", "2i", 0.3469, 0.3741, 0.3202], ["C", "2i", 0.3645, 0.796, 0.2451], ["C", "2i", 0.3834, 0.6581, 0.2254], ["H", "2i", 0.0985, 0.0035, 0.3569], ["H", "2i", 0.1323, 0.491, 0.917], ["H", "2i", 0.1495, 0.6752, 0.5881], ["H", "2i", 0.1941, 0.4253, 0.5548], ["H", "2i", 0.2291, 0.1824, 0.8295], ["H", "2i", 0.2684, 0.9339, 0.5028], ["H", "2i", 0.3621, 0.0198, 0.3281], ["H", "2i", 0.4112, 0.901, 0.1591], ["H", "2i", 0.4483, 0.6541, 0.1239], ["H", "2i", 0.4601, 0.2816, 0.1894], ["O", "2i", 0.1057, 0.6553, 0.9167], ["O", "2i", 0.1436, 0.3854, 0.9114], ["O", "2i", 0.1658, 0.9377, 0.666], ["O", "2i", 0.3062, 0.2513, 0.4169], ["O", "2i", 0.453, 0.8832, 0.8196], ["O", "2i", 0.4237, 0.3874, 0.189], ["N", "2i", 0.255, 0.9475, 0.3912]], "relaxed_in": "r²SCAN+rVV10", "starting_structure": "a measured one from the Crystallography Open Database"}, "values": {"electron_mass_mₑ": 3.0, "electron_masses_by_direction_mₑ": {"at 2° from b": 1.1, "at 30° from [101]": 15, "at 16° from [10−1]": 21}, "electron_density_of_states_mass_mₑ": 4.0, "effective_density_of_conduction_states_at_300_K_per_cm3": 2e+20, "conduction_bottom_at": "zone-boundary point k = (0.5, 0, −0.5)", "distance_to_the_next_conduction_band_eV": 0.9, "hole_mass_mₑ": 9.4, "hole_masses_by_direction_mₑ": {"at 5° from c": 4.9, "at 26° from [1−10]": 10, "at 21° from [110]": "over 50"}, "hole_density_of_states_mass_mₑ": 8.3, "effective_density_of_valence_states_at_300_K_per_cm3": 6e+20, "valence_top_at": "zone-boundary point k = (0, 0.5, 0)", "distance_to_the_next_valence_band_eV": 0.02}, "ground_state": {"method": "r²SCAN+rVV10", "program": "dft", "energy_above_hull_meV_per_atom": 168, "magnetic_order": "none"}, "notes_on_the_results": {"notes": ["Holes, whose edge lies at the zone-boundary point k = (0, 0.5, 0): 4.87 mₑ at 5° from c, 10.4 at 26° from [1−10] and 56 at 21° from [110], with a harmonic mean of 9.40. Their density-of-states mass, with all bands and valleys, is 8.32 mₑ. At the edge's own wavevector, the next band lies 0.27 eV lower. Among the states within 0.1 eV of the edge, that vertical distance falls to about 0.02 eV.", "The remaining notes are on the crystal's structure and ground state.", "Its volume ends 6% smaller than in the measured structure from which it began. The calculation leaves out thermal and zero-point expansion."], "on_the_method": {"known_error": "We have no test on crystals of molecules or on bands as narrow as its holes', whose masses depend strongly on the functional, and whose real carriers often hop as small polarons."}}, "run_times": {"this_property": ["r²SCAN+rVV10 single point with band energies, 5 runs (58 atoms, 24 k-points): from 19 s (bands at 58 k-points) to 46 s (bands at 320 k-points) on 16 vCPUs (AMD EPYC), summing to 2.9 min.", "BoltzTraP2, band interpolation and Boltzmann transport (58 atoms, 7 bands, 578 irreducible k-points): 8 s on 4 vCPUs (AMD EPYC).", "Together these used 47 vCPU-minutes."]}}